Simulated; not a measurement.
{"material": "HfO2 with La on 3.12% of the cation sites and H on 1.56% of the anion sites, stress-free", "series": ["HfO2 with 1 La on cation sites and 1 X on anion sites, in a cell of 32 formula units, stress-free: the element X changes", "Fluorite oxides with 1 La on cation sites and 1 H on anion sites, in a cell of 32 formula units, stress-free: the host changes", "HfO2 with 1 X on cation sites and 1 H on anion sites, in a cell of 32 formula units, stress-free: the element X changes", "HfO2 with n La on cation sites and n H on anion sites, in a cell of 32 formula units, stress-free: the number n changes"], "method": "Plane-wave PAW DFT in our DFT code, with static nuclei, in a neutral periodic cell of 32 formula units, Hf31LaO63H. Structures were searched with the learned potential PET-MAD, which also proposed the steps, and relaxed on r²SCAN+rVV10's forces at the k-point (¼, ¼, ¼). Values in r²SCAN, PBEsol and LDA are each relaxed again in that functional, on its own lattice, and HSE06's are single points on the r²SCAN+rVV10 structures. Energies, gaps and charges are taken on four k-points that include Γ, after a search for lower electronic states, which also tries spin in the main method, and in the others if the gap is narrow. A gap is between the last filled and the first empty level there, a defect's included. The smooth cutoff is centred at 570 eV, or 510 eV in HSE06. The cell's edges are free and its angles held, but for the monoclinic phase's own. The polar phase's long axis is a, its polar and spacer layers alternate along b, and its polar axis is c. Space groups are those of the pure oxides. Each phase was tested for a plateau by relaxing its atoms further, towards 0.001 eV/Å, and then its cell if they moved, and any fall of over 0.5 meV per formula unit was kept. The cations are in one fixed quasi-random arrangement. Coordinations are Hoppe's effective ones, with their weighted bond lengths. PET-MAD tried each compensating vacancy or guest anion on each site in turn, separately in each stress-free phase. The search for the tetragonal phase leans against forms in which Hf and Zr lose their eighth bond, and of two searches for a sevenfold phase, one that keeps it whole is preferred to one that half collapses. Two cells' levels are lined up by the mean electrostatic potential at their O atoms. There is no vibrational, surface or interface energy.", "known_errors": ["The checks against measurements give mean differences, for r²SCAN+rVV10 unless another method is named. Our marks were set beforehand. A value's is in brackets, and changes between compositions or stresses have to be within 50% of their size, with 80% going the right way.", "The polar phase's lattice constants, against measured ones of HfO2 with Ce, Y or Zr and of ZrO2: 0.6% off on 16 values (mark 1%). This met our marks.", "The HSE06 gap, against a film of Hf0.5Zr0.5O2: 6% too high on 1 value (mark 10%). This met our marks.", "The tetragonal phase's energy over the monoclinic's at 0 K, against the heats of that change in hot HfO2 and ZrO2: 28% too high on 2 values (mark 30%); the change is 98% off. This missed our marks.", "Whether the dopants with which one lab found a high remanent polarisation (Y, La, Sr, Ba, Nd, Sm and Er) favour polar over monoclinic HfO2, at 6.25%, more than those with a low one (Al, Ga, In, Mg, Co and Ni): 42 of 42 pairs go the right way. This met our marks. The order within either group wasn't tested.", "Which way HfO2's phases move with more Y, Sr, Ba, Mg or Ce, against experiment: 5 of 6 go the right way. This met our marks. The wrong one is Mg's.", "Other dopants weren't checked, nor the effects of vacancies or strain.", "VASP's r²SCAN+rVV10 differs by 6% on 23 energies (of 36 meV per formula unit on average).", "In undoped crystals, on 33 energies (of 47 meV per formula unit on average), the differences from the RPA are 6% for r²SCAN+rVV10, 33% for r²SCAN, 13% for PBEsol, 35% for LDA and 50% for HSE06.", "A doped cell's stress-free phases are searched twice, the second time harder. So a lower form may remain.", "Another quasi-random arrangement of the dopants changed 84 energies between phases by 24% on average, and 28 meV per formula unit at most."], "energy_over_the_polar_phase_meV_per_formula_unit": {"monoclinic (P2₁/c)": {"r²SCAN+rVV10": -29.8, "r²SCAN": -46.8, "PBEsol": -46.0, "LDA": -34.3, "HSE06": -55.0, "methods_agree_on_the_sign": "yes"}, "antipolar orthorhombic (Pbca)": {"r²SCAN+rVV10": -16.3, "r²SCAN": -12.5, "PBEsol": -13.3, "LDA": -15.3, "HSE06": -10.0, "methods_agree_on_the_sign": "yes"}, "tetragonal (P4₂/nmc)": {"r²SCAN+rVV10": 83.2, "r²SCAN": 82.0, "PBEsol": 75.3, "LDA": 69.7, "HSE06": 77.3, "methods_agree_on_the_sign": "yes"}, "non-polar orthorhombic (Pbcn)": {"r²SCAN+rVV10": 67.1, "r²SCAN": 23.4, "PBEsol": 64.8, "LDA": 122.4, "HSE06": 0.5, "methods_agree_on_the_sign": "too close to tell"}}, "lowest_of_these": {"r²SCAN+rVV10": "monoclinic", "r²SCAN": "monoclinic", "PBEsol": "monoclinic", "LDA": "monoclinic", "HSE06": "monoclinic"}, "changes": {"from": "HfO2, stress-free", "the monoclinic (P2₁/c) phase's energy over the polar phase's, in meV per formula unit": {"r²SCAN+rVV10": 14.4, "r²SCAN": 14.9, "PBEsol": 14.8, "LDA": 15.3, "HSE06": 14.3, "methods_agree_on_the_sign": "yes"}, "the antipolar orthorhombic (Pbca) phase's energy over the polar phase's, in meV per formula unit": {"r²SCAN+rVV10": 3.5, "r²SCAN": 3.5, "PBEsol": 3.4, "LDA": 3.3, "HSE06": 3.4, "methods_agree_on_the_sign": "yes"}, "the tetragonal (P4₂/nmc) phase's energy over the polar phase's, in meV per formula unit": {"r²SCAN+rVV10": 1.9, "r²SCAN": -0.7, "PBEsol": 0.0, "LDA": 1.4, "HSE06": 0.1, "methods_agree_on_the_sign": "too close to tell"}, "the non-polar orthorhombic (Pbcn) phase's energy over the polar phase's, in meV per formula unit": {"r²SCAN+rVV10": 1.2, "r²SCAN": 3.0, "PBEsol": 2.2, "LDA": -0.6, "HSE06": 4.6, "methods_agree_on_the_sign": "too close to tell"}, "the polar phase's gap, in eV": {"r²SCAN+rVV10": -0.26, "r²SCAN": -0.23, "PBEsol": -0.21, "LDA": -0.22, "HSE06": -0.27, "methods_agree_on_the_sign": "yes"}, "the polar phase's last filled and first empty levels, in eV": {"HSE06": [0.0, -0.28]}}, "phases": {"polar orthorhombic (Pca2₁)": {"search": "PET-MAD relaxed 91 starts, of which 91 kept this phase, and r²SCAN+rVV10 refined 8.", "r²SCAN+rVV10": {"a_b_c_A": [5.243, 5.035, 5.062], "volume_per_cation_site_A3": 33.41, "by_element": {"La": {"coordination": 7.0, "bond_A": 2.357, "bader_charge_e": 2.12}, "Hf": {"coordination": 6.8, "bond_A": 2.131, "bader_charge_e": 2.73}, "O": {"coordination": 3.4, "bond_A": 2.133, "bader_charge_e": -1.37}, "H": {"coordination": 2.8, "bond_A": 2.079, "bader_charge_e": -0.63}}, "mean_anion_shifts_from_fluorite_A": {"tetragonal_along_a": 0.351, "polar_along_c": 0.283, "antipolar_along_c": 0.284}, "rms_shift_from_the_pure_phase_A": 0.08}, "r²SCAN": {"a_b_c_A": [5.259, 5.047, 5.078]}, "PBEsol": {"a_b_c_A": [5.239, 5.035, 5.06]}, "LDA": {"a_b_c_A": [5.192, 4.995, 5.015]}, "gap_eV": {"r²SCAN+rVV10": 4.72, "r²SCAN": 4.75, "PBEsol": 4.17, "LDA": 4.15, "HSE06": 5.87}, "lowest_sites_found": [{"what": "H", "bonded_sites": ["Hf", "Hf", "La"], "nearest_dopant_A": 2.0}]}, "monoclinic (P2₁/c)": {"search": "PET-MAD relaxed 91 starts, of which 91 kept this phase, and r²SCAN+rVV10 refined 13.", "r²SCAN+rVV10": {"a_b_c_A": [5.268, 5.109, 5.197], "angles_deg": [90.0, 90.0, 99.0], "volume_per_cation_site_A3": 34.54, "by_element": {"La": {"coordination": 6.6, "bond_A": 2.326, "bader_charge_e": 2.12}, "Hf": {"coordination": 6.7, "bond_A": 2.126, "bader_charge_e": 2.72}, "O": {"coordination": 3.4, "bond_A": 2.131, "bader_charge_e": -1.36}, "H": {"coordination": 2.8, "bond_A": 2.062, "bader_charge_e": -0.63}}}, "r²SCAN": {"a_b_c_A": [5.305, 5.133, 5.194], "angles_deg": [90.0, 90.0, 99.2]}, "PBEsol": {"a_b_c_A": [5.28, 5.115, 5.189], "angles_deg": [90.0, 90.0, 99.4]}, "LDA": {"a_b_c_A": [5.222, 5.067, 5.154], "angles_deg": [90.0, 90.0, 99.3]}, "gap_eV": {"r²SCAN+rVV10": 4.6, "r²SCAN": 4.6, "PBEsol": 4.0, "LDA": 3.96, "HSE06": 5.72}, "last_filled_and_first_empty_levels'_shifts_from_the_polar_phase_eV": {"HSE06": [0.05, -0.1]}, "lowest_sites_found": [{"what": "H", "bonded_sites": ["Hf", "Hf", "La"], "nearest_dopant_A": 2.1}]}, "antipolar orthorhombic (Pbca)": {"search": "PET-MAD relaxed 91 starts, of which 91 kept this phase, and r²SCAN+rVV10 refined 10.", "r²SCAN+rVV10": {"a_b_c_A": [5.23, 5.009, 5.066], "volume_per_cation_site_A3": 33.18, "by_element": {"La": {"coordination": 7.0, "bond_A": 2.356, "bader_charge_e": 2.12}, "Hf": {"coordination": 6.8, "bond_A": 2.134, "bader_charge_e": 2.73}, "O": {"coordination": 3.4, "bond_A": 2.135, "bader_charge_e": -1.36}, "H": {"coordination": 2.9, "bond_A": 2.09, "bader_charge_e": -0.63}}}, "r²SCAN": {"a_b_c_A": [5.24, 5.025, 5.081]}, "PBEsol": {"a_b_c_A": [5.227, 5.009, 5.064]}, "LDA": {"a_b_c_A": [5.186, 4.967, 5.019]}, "gap_eV": {"r²SCAN+rVV10": 4.71, "r²SCAN": 4.71, "PBEsol": 4.13, "LDA": 4.09, "HSE06": 5.82}, "last_filled_and_first_empty_levels'_shifts_from_the_polar_phase_eV": {"HSE06": [-0.06, -0.11]}, "lowest_sites_found": [{"what": "H", "bonded_sites": ["Hf", "Hf", "La"], "nearest_dopant_A": 2.0}]}, "tetragonal (P4₂/nmc)": {"search": "PET-MAD relaxed 131 starts, of which 120 kept this phase, and r²SCAN+rVV10 refined 18.", "r²SCAN+rVV10": {"a_b_c_A": [5.197, 5.072, 5.069], "volume_per_cation_site_A3": 33.4, "by_element": {"La": {"coordination": 7.8, "bond_A": 2.408, "bader_charge_e": 2.15}, "Hf": {"coordination": 6.5, "bond_A": 2.13, "bader_charge_e": 2.73}, "O": {"coordination": 3.2, "bond_A": 2.136, "bader_charge_e": -1.37}, "H": {"coordination": 2.7, "bond_A": 2.103, "bader_charge_e": -0.62}}, "rms_shift_from_the_pure_phase_A": 0.17, "share_of_Hf_and_Zr_with_eight_bonds_of_those_that_vacancies_allow": 0.77}, "r²SCAN": {"a_b_c_A": [5.224, 5.089, 5.083]}, "PBEsol": {"a_b_c_A": [5.186, 5.07, 5.069]}, "LDA": {"a_b_c_A": [5.115, 5.022, 5.022]}, "gap_eV": {"r²SCAN+rVV10": 4.97, "r²SCAN": 4.98, "PBEsol": 4.38, "LDA": 4.22, "HSE06": 6.03}, "last_filled_and_first_empty_levels'_shifts_from_the_polar_phase_eV": {"HSE06": [0.1, 0.26]}, "lowest_sites_found": [{"what": "H", "bonded_sites": ["Hf", "Hf", "Hf", "Hf"], "nearest_dopant_A": 4.5}]}, "non-polar orthorhombic (Pbcn)": {"search": "PET-MAD relaxed 91 starts, of which 91 kept this phase, and r²SCAN+rVV10 refined 4.", "r²SCAN+rVV10": {"a_b_c_A": [5.705, 4.93, 5.21], "volume_per_cation_site_A3": 36.63, "by_element": {"La": {"coordination": 6.2, "bond_A": 2.346, "bader_charge_e": 2.15}, "Hf": {"coordination": 5.8, "bond_A": 2.08, "bader_charge_e": 2.73}, "O": {"coordination": 2.9, "bond_A": 2.083, "bader_charge_e": -1.37}, "H": {"coordination": 2.7, "bond_A": 2.08, "bader_charge_e": -0.64}}}, "r²SCAN": {"a_b_c_A": [5.738, 4.93, 5.231]}, "PBEsol": {"a_b_c_A": [5.707, 4.932, 5.206]}, "LDA": {"a_b_c_A": [5.614, 4.917, 5.146]}, "gap_eV": {"r²SCAN+rVV10": 5.21, "r²SCAN": 5.18, "PBEsol": 4.61, "LDA": 4.64, "HSE06": 6.33}, "last_filled_and_first_empty_levels'_shifts_from_the_polar_phase_eV": {"HSE06": [-0.29, 0.17]}, "lowest_sites_found": [{"what": "H", "bonded_sites": ["Hf", "Hf", "La"], "nearest_dopant_A": 2.0}]}}, "r²SCAN+rVV10_structure_of_the_polar_phase": {"cell_A": [[10.486, 0.0, 0.0], [0.0, 10.071, 0.0], [0.0, 0.0, 10.123]], "fractional_positions": {"La": "0.0046 0.9960 0.0019", "Hf": "0.0172 0.0094 0.5005; 0.9858 0.2446 0.2514; 0.9847 0.2422 0.7505; 0.0168 0.5095 0.0012; 0.0183 0.5076 0.4988; 0.9849 0.7396 0.2547; 0.9843 0.7338 0.7413; 0.2363 0.0109 0.2543; 0.2343 0.0096 0.7494; 0.2649 0.2399 0.9994; 0.2663 0.2417 0.5009; 0.2357 0.5102 0.2498; 0.2338 0.5081 0.7516; 0.2707 0.7409 0.0006; 0.2690 0.7429 0.5014; 0.5173 0.0095 0.0003; 0.5176 0.0107 0.4990; 0.4836 0.2433 0.2493; 0.4832 0.2408 0.7502; 0.5143 0.5073 0.9996; 0.5160 0.5091 0.4998; 0.4845 0.7437 0.2504; 0.4843 0.7423 0.7494; 0.7353 0.0126 0.2483; 0.7332 0.0107 0.7470; 0.7641 0.2465 0.0010; 0.7676 0.2420 0.4997; 0.7336 0.5101 0.2513; 0.7326 0.5073 0.7477; 0.7605 0.7345 0.9982; 0.7651 0.7427 0.5011", "O": "0.1374 0.1498 0.1320; 0.1181 0.1471 0.3777; 0.1322 0.1446 0.6238; 0.1253 0.1549 0.8699; 0.0668 0.4153 0.1829; 0.1851 0.4112 0.4307; 0.0662 0.4124 0.6805; 0.1858 0.4147 0.9342; 0.1346 0.6489 0.1253; 0.1190 0.6456 0.3765; 0.1339 0.6454 0.6244; 0.1132 0.6459 0.8749; 0.0740 0.9080 0.2087; 0.1893 0.9156 0.4438; 0.0619 0.9120 0.6904; 0.1951 0.9033 0.9238; 0.3849 0.1060 0.1249; 0.3696 0.1075 0.3762; 0.3839 0.1060 0.6248; 0.3684 0.1031 0.8755; 0.3182 0.3423 0.1811; 0.4342 0.3408 0.4309; 0.3152 0.3398 0.6818; 0.4333 0.3396 0.9300; 0.3856 0.6058 0.1261; 0.3682 0.6068 0.3752; 0.3835 0.6049 0.6254; 0.3668 0.6057 0.8748; 0.3206 0.8425 0.1800; 0.4356 0.8415 0.4296; 0.3187 0.8394 0.6810; 0.4427 0.8370 0.9324; 0.6311 0.1473 0.1242; 0.6188 0.1462 0.3737; 0.6331 0.1466 0.6236; 0.6135 0.1431 0.8745; 0.5673 0.4115 0.1794; 0.6840 0.4115 0.4305; 0.5653 0.4103 0.6803; 0.6824 0.4126 0.9288; 0.6339 0.6462 0.1256; 0.6168 0.6468 0.3760; 0.6331 0.6450 0.6256; 0.6155 0.6437 0.8750; 0.5723 0.9098 0.1797; 0.6859 0.9114 0.4289; 0.5671 0.9108 0.6787; 0.6955 0.9117 0.9300; 0.8735 0.1204 0.1335; 0.8694 0.1049 0.3772; 0.8835 0.1052 0.6244; 0.8561 0.1196 0.8677; 0.8190 0.3493 0.1793; 0.9342 0.3409 0.4304; 0.8169 0.3414 0.6778; 0.9348 0.3426 0.9312; 0.8831 0.6104 0.1225; 0.8666 0.6070 0.3739; 0.8823 0.6028 0.6212; 0.8651 0.6057 0.8719; 0.8296 0.8512 0.1633; 0.9344 0.8372 0.4360; 0.8164 0.8381 0.6834", "H": "0.9255 0.8122 0.9126"}}, "run_times": ["one phase's search with PET-MAD, and its r²SCAN+rVV10 relaxations in our DFT code, 10 runs (96 atoms): 471 to 2,605 s each on 8 vCPUs (AMD EPYC, AMD EPYC 9755, Intel Xeon, Intel Xeon Platinum 8124M).", "tighter r²SCAN+rVV10 relaxations of the phases in our DFT code, 5 runs (96 atoms): 60 to 99 s each on 8 vCPUs (AMD EPYC 9755).", "r²SCAN+rVV10 single points in our DFT code, with a search for lower electronic states and Bader charges (96 atoms): 2,488 s on 8 vCPUs (AMD EPYC 9755).", "the phases, bands and saddle relaxed again in r²SCAN, in our DFT code, with steps from PET-MAD (96 atoms): 2,476 s on 8 vCPUs (AMD EPYC 9755).", "tighter r²SCAN relaxations of the phases in our DFT code (96 atoms): 325 s on 8 vCPUs (AMD EPYC 9755).", "r²SCAN single points in our DFT code, with a search for lower electronic states (96 atoms): 1,026 s on 8 vCPUs (AMD EPYC 9755).", "the phases, bands and saddle relaxed again in PBEsol, in our DFT code, with steps from PET-MAD (96 atoms): 2,402 s on 8 vCPUs (AMD EPYC 9755).", "tighter PBEsol relaxations of the phases in our DFT code (96 atoms): 263 s on 8 vCPUs (AMD EPYC 9755).", "PBEsol single points in our DFT code, with a search for lower electronic states (96 atoms): 262 s on 8 vCPUs (AMD EPYC 9755).", "the phases, bands and saddle relaxed again in LDA, in our DFT code, with steps from PET-MAD (96 atoms): 2,026 s on 8 vCPUs (AMD EPYC 9755).", "tighter LDA relaxations of the phases in our DFT code (96 atoms): 269 s on 8 vCPUs (AMD EPYC 9755).", "LDA single points in our DFT code, with a search for lower electronic states (96 atoms): 238 s on 8 vCPUs (AMD EPYC 9755).", "HSE06 single points in our DFT code, with a search for lower electronic states, 2 runs (96 atoms): 82 to 87 s each on one H100.", "r²SCAN+rVV10 single points in our DFT code, with a search for lower electronic states (96 atoms): 270 s on 8 vCPUs (AMD EPYC 9755)."]}